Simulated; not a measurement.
{"pair": "P–Ni", "atomic_numbers": [15, 28], "series": ["Short-range repulsion between P and another atom", "Short-range repulsion between Ni and another atom"], "about": "The energy of two neutral atoms as they're pushed together, over that of the separate atoms in the same method. It sets how an ion scatters and slows in plasma etching, sputtering and implantation. Each value is that of the lowest electronic state found with the nuclei at rest. A real collision can be too fast to stay in that state, and can eject electrons, and in a solid the neighbours change the last few eV.", "method": "All-electron calculations in PySCF, spin-unrestricted, with scalar relativity (spin-free X2C), Gaussian nuclei, density fitting and no spin–orbit coupling. The basis is Dyall's uncontracted all-electron triple-zeta one, to which we added even-tempered diffuse functions, and d and f functions in its gaps. It has no counterpoise correction. Of the functionals, r²SCAN is the main one, and only ωB97M-V has a term for dispersion.", "search": "At each distance r²SCAN searched the spins and the numbers of filled σ, π, δ and φ orbitals, in the like double-zeta basis, with real orbitals and the symmetry C2v. It moved one electron at a time, tried the neighbouring distances' configurations and orbitals, and tried opposite spins on the two atoms. The other methods ranked up to twelve of its configurations within 2 eV of its lowest, in that basis. Its own lowest few and each of theirs were then run in the triple-zeta basis, where each method gives its lowest. They all start from r²SCAN's orbitals, so they can miss a state that it puts higher or lacks, as where Hartree–Fock would part the two spins further, or slide into another of the same symmetry. No solution's stability was tested, so one may be a saddle point, and too high. For each free atom, up to eight within 2 eV were run in every method. A d-block atom was also run from every high-spin filling of its s and d orbitals, and of their hybrids. Under about 100 eV, Hartree–Fock then made a like search of its own for the pair, and gives the lower of its two results. MP2 and CCSD(T) weren't run on that search's states.", "correlated_methods": "CCSD(T) is unrestricted MP2 in the triple-zeta basis, plus the difference between CCSD(T) and MP2 in the double-zeta one, without its highest empty orbitals. For the pair it's the lowest over the configurations that are lowest in r²SCAN, ωB97M-V or MP2. A run with an amplitude over 0.6 has broken down, and isn't counted, for the pair or for an atom. CCSD(T) also needs the same Hartree–Fock determinant in both bases. So under 100 eV it isn't given where a jump in the difference between their MP2 correlation energies suggests otherwise, as at about 0.2% of points. MP2 and CCSD(T) correlate the outer 31 of the 43 electrons, and are given only at distances where a gap still lies between those and the rest. In MP2 tests of four heavy pairs that freeze shallow shells, that raised the repulsion by up to 4% at 20 to 110 eV, and by up to 16% at a few eV.", "formulas": "ZBL, Kr–C and Molière aren't calculations of this pair. They're the general screened Coulomb formulas that simulators of sputtering and implantation use, with the last two on Firsov's screening length, as in SDTrimSP's manual (Mutzke et al., report IPP 2019-02).", "numerical_checks": "A sample of 89 pairs was searched again, about twice as widely. Atoms with open d shells are the hardest to search, and there is one such atom in 39 of those pairs, and two in 14. Of the sample's 1845 distances, the second search was over 0.05 eV lower at 5 (at worst by 0.08 eV, for Mg–La at 2.2 Å, or 4% of its energy of 2.11 eV), and the first at 4 (at worst by 0.12 eV, for Br–Zr at 2 Å, or 7.1% of its energy of -1.67 eV). At 24 test geometries of 12 pairs, a much finer grid, exact integrals on the same density, and dropping fewer nearly dependent functions each moved r²SCAN's repulsion by at most 0.004 eV, and at most 0.7%.", "lab_check": "This sort of pair hasn't been checked against measurements, which we have only for pairs of noble gases. Pairs of noble gases missed our check against 26 curves of 14 pairs, which were fitted to the scattering of fast beams between 1954 and 1974, and mostly come from one review (Leonas, Sov. Phys. Usp. 15, 266 (1973)). At the middles of those curves, from 0.4 to 78 eV, r²SCAN's closest approach is off by a mean 5.4% (the mark was 5%, the signed mean is +3.7% and the worst 13%), CCSD(T)'s by 5.4% and the ZBL formula's by 9.7%. In its changes between pairs, of a mean 0.61 Å, r²SCAN is off by 21% (the mark was a third), with the right sign in 219 of the 222 over 0.1 Å.", "doubts": ["Some of these results are doubtful; see the notes after them."], "free_atoms_in_r²SCAN": {"P": {"spin": 3, "highest_filled_level_eV": -6.68}, "Ni": {"spin": 2, "highest_filled_level_eV": -5.01}}, "energies_eV": [{"distance_Å": 0.2, "r²SCAN": 8010.3, "LDA": 7994.2, "PBE0": 8006.3, "ωB97M-V": 8010.6, "Hartree–Fock": 8012.9, "MP2": 8010.6, "CCSD(T)": 8009.6, "ZBL": 7937.3, "Kr–C": 8071.7, "Molière": 7805.0}, {"distance_Å": 0.25, "r²SCAN": 5045.7, "LDA": 5032.6, "PBE0": 5042.9, "ωB97M-V": 5046.3, "Hartree–Fock": 5050.5, "MP2": 5048.1, "CCSD(T)": 5047.1, "ZBL": 4942.7, "Kr–C": 5092.4, "Molière": 5005.8}, {"distance_Å": 0.3, "r²SCAN": 3294.7, "LDA": 3284.2, "PBE0": 3292.5, "ωB97M-V": 3295.2, "Hartree–Fock": 3297.8, "MP2": 3295.9, "CCSD(T)": 3294.8, "ZBL": 3254.4, "Kr–C": 3398.2, "Molière": 3425.4}, {"distance_Å": 0.35, "r²SCAN": 2229.4, "LDA": 2219.8, "PBE0": 2228.2, "ωB97M-V": 2230.5, "Hartree–Fock": 2234.8, "MP2": 2231.6, "CCSD(T)": 2231.1, "ZBL": 2232.9, "Kr–C": 2359.2, "Molière": 2453.9}, {"distance_Å": 0.4, "r²SCAN": 1548.2, "LDA": 1539.6, "PBE0": 1547.0, "ωB97M-V": 1548.8, "Hartree–Fock": 1554.1, "MP2": 1549.9, "CCSD(T)": 1549.7, "ZBL": 1582.2, "Kr–C": 1687.3, "Molière": 1817.3}, {"distance_Å": 0.45, "r²SCAN": 1104.9, "LDA": 1097.7, "PBE0": 1103.8, "ωB97M-V": 1105.5, "Hartree–Fock": 1109.3, "MP2": 1106.1, "CCSD(T)": 1105.9, "ZBL": 1150.7, "Kr–C": 1235.6, "Molière": 1379.2}, {"distance_Å": 0.5, "r²SCAN": 812.2, "LDA": 806.0, "PBE0": 811.2, "ωB97M-V": 812.8, "Hartree–Fock": 815.9, "MP2": 813.3, "CCSD(T)": 812.9, "ZBL": 855.0, "Kr–C": 922.6, "Molière": 1066.2}, {"distance_Å": 0.6, "r²SCAN": 469.1, "LDA": 464.6, "PBE0": 468.8, "ωB97M-V": 469.8, "Hartree–Fock": 473.4, "MP2": 470.4, "CCSD(T)": 470.1, "ZBL": 496.6, "Kr–C": 539.1, "Molière": 662.5}, {"distance_Å": 0.7, "r²SCAN": 270.2, "LDA": 266.2, "PBE0": 270.1, "ωB97M-V": 270.8, "Hartree–Fock": 275.3, "MP2": 270.3, "CCSD(T)": 270.9, "ZBL": 303.8, "Kr–C": 331.1, "Molière": 426.5}, {"distance_Å": 0.8, "r²SCAN": 151.9, "LDA": 148.8, "PBE0": 152.2, "ωB97M-V": 152.6, "Hartree–Fock": 156.7, "MP2": 151.6, "CCSD(T)": 152.5, "ZBL": 193.1, "Kr–C": 211.2, "Molière": 281.3}, {"distance_Å": 0.9, "r²SCAN": 87.32, "LDA": 84.84, "PBE0": 87.74, "ωB97M-V": 88.21, "Hartree–Fock": 92.26, "MP2": 86.72, "CCSD(T)": 87.84, "ZBL": 126.5, "Kr–C": 138.8, "Molière": 188.7}, {"distance_Å": 1.0, "r²SCAN": 51.58, "LDA": 49.37, "PBE0": 52.03, "ωB97M-V": 52.42, "Hartree–Fock": 56.75, "MP2": 50.83, "CCSD(T)": 52.11, "ZBL": 84.8, "Kr–C": 93.35, "Molière": 128.2}, {"distance_Å": 1.1, "r²SCAN": 30.96, "LDA": 28.93, "PBE0": 31.41, "ωB97M-V": 31.73, "Hartree–Fock": 36.41, "MP2": 30.02, "CCSD(T)": 31.51, "ZBL": 58.02, "Kr–C": 63.96, "Molière": 88.04}, {"distance_Å": 1.2, "r²SCAN": 18.44, "LDA": 16.53, "PBE0": 18.9, "ωB97M-V": 19.14, "Hartree–Fock": 24.22, "MP2": 17.32, "CCSD(T)": 19.02, "ZBL": 40.38, "Kr–C": 44.46, "Molière": 60.96}, {"distance_Å": 1.3, "r²SCAN": 10.49, "LDA": 8.557, "PBE0": 10.99, "ωB97M-V": 11.17, "Hartree–Fock": 16.6, "MP2": 9.272, "CCSD(T)": 11.11, "ZBL": 28.55, "Kr–C": 31.27, "Molière": 42.51}, {"distance_Å": 1.4, "r²SCAN": 5.325, "LDA": 3.255, "PBE0": 5.877, "ωB97M-V": 5.915, "Hartree–Fock": 11.72, "MP2": 3.531, "CCSD(T)": 5.793, "ZBL": 20.47, "Kr–C": 22.19, "Molière": 29.82}, {"distance_Å": 1.5, "r²SCAN": 1.862, "LDA": -0.126, "PBE0": 2.498, "ωB97M-V": 2.48, "Hartree–Fock": 7.963, "MP2": 1.511, "CCSD(T)": 2.649, "ZBL": 14.86, "Kr–C": 15.87, "Molière": 21.03}, {"distance_Å": 1.6, "r²SCAN": -0.29, "LDA": -2.204, "PBE0": 0.379, "ωB97M-V": 0.361, "Hartree–Fock": 5.403, "MP2": -2.55, "CCSD(T)": 0.147, "ZBL": 10.92, "Kr–C": 11.42, "Molière": 14.89}, {"distance_Å": 1.8, "r²SCAN": -2.19, "LDA": -3.984, "PBE0": -1.629, "ωB97M-V": -1.529, "Hartree–Fock": 2.592, "MP2": -4.722, "CCSD(T)": -1.803, "ZBL": 6.096, "Kr–C": 6.005, "Molière": 7.555}], "closest_approach": {"about": "The turning point of a head-on collision with that energy in the centre-of-mass frame, by interpolating each method's energies.", "values": [{"energy_eV": 1, "distance_Å": {"r²SCAN": 1.534, "LDA": 1.461, "PBE0": 1.565, "ωB97M-V": 1.563, "MP2": 1.514, "CCSD(T)": 1.559, "ZBL": 2.511, "Kr–C": 2.38, "Molière": 2.416}, "formulas'_errors_in_%_of_r²SCAN's_distance": {"ZBL": 63.7, "Kr–C": 55.2, "Molière": 57.5}, "of_the_methods_but_Hartree–Fock": {"spread_in_%_of_r²SCAN's_distance": 6.8, "against_ZBL": "all stop the atoms closer together"}}, {"energy_eV": 3, "distance_Å": {"r²SCAN": 1.462, "LDA": 1.406, "PBE0": 1.482, "ωB97M-V": 1.481, "Hartree–Fock": 1.759, "MP2": 1.422, "CCSD(T)": 1.488, "ZBL": 2.063, "Kr–C": 2.021, "Molière": 2.078}, "formulas'_errors_in_%_of_r²SCAN's_distance": {"ZBL": 41.1, "Kr–C": 38.3, "Molière": 42.2}, "of_the_methods_but_Hartree–Fock": {"spread_in_%_of_r²SCAN's_distance": 5.6, "against_ZBL": "all stop the atoms closer together"}}, {"energy_eV": 10, "distance_Å": {"r²SCAN": 1.308, "LDA": 1.279, "PBE0": 1.316, "ωB97M-V": 1.319, "Hartree–Fock": 1.442, "MP2": 1.289, "CCSD(T)": 1.318, "ZBL": 1.629, "Kr–C": 1.641, "Molière": 1.717}, "formulas'_errors_in_%_of_r²SCAN's_distance": {"ZBL": 24.6, "Kr–C": 25.5, "Molière": 31.3}, "of_the_methods_but_Hartree–Fock": {"spread_in_%_of_r²SCAN's_distance": 3.1, "against_ZBL": "all stop the atoms closer together"}}, {"energy_eV": 30, "distance_Å": {"r²SCAN": 1.106, "LDA": 1.093, "PBE0": 1.109, "ωB97M-V": 1.111, "Hartree–Fock": 1.146, "MP2": 1.1, "CCSD(T)": 1.11, "ZBL": 1.285, "Kr–C": 1.312, "Molière": 1.398}, "formulas'_errors_in_%_of_r²SCAN's_distance": {"ZBL": 16.2, "Kr–C": 18.6, "Molière": 26.4}, "of_the_methods_but_Hartree–Fock": {"spread_in_%_of_r²SCAN's_distance": 1.6, "against_ZBL": "all stop the atoms closer together"}}, {"energy_eV": 100, "distance_Å": {"r²SCAN": 0.875, "LDA": 0.87, "PBE0": 0.876, "ωB97M-V": 0.877, "Hartree–Fock": 0.884, "MP2": 0.874, "CCSD(T)": 0.876, "ZBL": 0.958, "Kr–C": 0.982, "Molière": 1.066}, "formulas'_errors_in_%_of_r²SCAN's_distance": {"ZBL": 9.5, "Kr–C": 12.3, "Molière": 21.8}, "of_the_methods_but_Hartree–Fock": {"spread_in_%_of_r²SCAN's_distance": 0.7, "against_ZBL": "all stop the atoms closer together"}}, {"energy_eV": 300, "distance_Å": {"r²SCAN": 0.681, "LDA": 0.679, "PBE0": 0.681, "ωB97M-V": 0.682, "Hartree–Fock": 0.684, "MP2": 0.681, "CCSD(T)": 0.682, "ZBL": 0.703, "Kr–C": 0.721, "Molière": 0.784}, "formulas'_errors_in_%_of_r²SCAN's_distance": {"ZBL": 3.1, "Kr–C": 5.9, "Molière": 15.1}, "of_the_methods_but_Hartree–Fock": {"spread_in_%_of_r²SCAN's_distance": 0.4, "against_ZBL": "all stop the atoms closer together"}}, {"energy_eV": 1000, "distance_Å": {"r²SCAN": 0.4657, "LDA": 0.4646, "PBE0": 0.4656, "ωB97M-V": 0.4658, "Hartree–Fock": 0.4664, "MP2": 0.4659, "CCSD(T)": 0.4659, "ZBL": 0.4732, "Kr–C": 0.4859, "Molière": 0.513}, "formulas'_errors_in_%_of_r²SCAN's_distance": {"ZBL": 1.6, "Kr–C": 4.3, "Molière": 10.1}, "of_the_methods_but_Hartree–Fock": {"spread_in_%_of_r²SCAN's_distance": 0.3, "against_ZBL": "all stop the atoms closer together"}}, {"energy_eV": 3000, "distance_Å": {"r²SCAN": 0.3116, "LDA": 0.3112, "PBE0": 0.3116, "ωB97M-V": 0.3117, "Hartree–Fock": 0.3118, "MP2": 0.3117, "CCSD(T)": 0.3117, "ZBL": 0.3104, "Kr–C": 0.3166, "Molière": 0.3192}, "formulas'_errors_in_%_of_r²SCAN's_distance": {"ZBL": -0.4, "Kr–C": 1.6, "Molière": 2.4}, "of_the_methods_but_Hartree–Fock": {"spread_in_%_of_r²SCAN's_distance": 0.2, "against_ZBL": "all stop the atoms farther apart"}}]}, "momentum_transfer_cross_section": {"about": "The classical scattering integral of 1 − cos θ over the impact area, at that energy in the centre-of-mass frame, by our own quadrature. A calculated curve counts only where it's positive, so the pair's attraction is left out. The nuclear stopping is the energy that the moving atom loses to one at rest, integrated over the impact area, and so is that area times half its loss in a head-on collision. It's for the elements' mean masses, and leaves out electronic stopping.", "values": [{"energy_eV": 100, "area_Å²": {"r²SCAN": 2.81, "LDA": 2.77, "PBE0": 2.81, "ωB97M-V": 2.82, "MP2": 2.8, "CCSD(T)": 2.81, "ZBL": 3.47, "Kr–C": 3.65, "Molière": 4.25}, "formulas'_errors_in_%_of_r²SCAN's_area": {"ZBL": 23.6, "Kr–C": 30.0, "Molière": 51.4}, "nuclear_stopping": {"P on Ni": {"energy_in_the_laboratory_eV": 153, "eV_Å²": {"r²SCAN": 194.0, "ZBL": 240.0}}, "Ni on P": {"energy_in_the_laboratory_eV": 289, "eV_Å²": {"r²SCAN": 368.0, "ZBL": 454.0}}}}, {"energy_eV": 300, "area_Å²": {"r²SCAN": 1.74, "LDA": 1.73, "PBE0": 1.74, "ωB97M-V": 1.75, "MP2": 1.75, "CCSD(T)": 1.75, "ZBL": 1.94, "Kr–C": 2.04, "Molière": 2.42}, "formulas'_errors_in_%_of_r²SCAN's_area": {"ZBL": 11.0, "Kr–C": 17.0, "Molière": 38.9}, "nuclear_stopping": {"P on Ni": {"energy_in_the_laboratory_eV": 458, "eV_Å²": {"r²SCAN": 361.0, "ZBL": 401.0}}, "Ni on P": {"energy_in_the_laboratory_eV": 868, "eV_Å²": {"r²SCAN": 685.0, "ZBL": 760.0}}}}, {"energy_eV": 1000, "area_Å²": {"r²SCAN": 0.893, "LDA": 0.889, "PBE0": 0.893, "ωB97M-V": 0.894, "MP2": 0.895, "CCSD(T)": 0.894, "ZBL": 0.922, "Kr–C": 0.973, "Molière": 1.12}, "formulas'_errors_in_%_of_r²SCAN's_area": {"ZBL": 3.2, "Kr–C": 8.9, "Molière": 25.6}, "nuclear_stopping": {"P on Ni": {"energy_in_the_laboratory_eV": 1528, "eV_Å²": {"r²SCAN": 617.0, "ZBL": 637.0}}, "Ni on P": {"energy_in_the_laboratory_eV": 2895, "eV_Å²": {"r²SCAN": 1170.0, "ZBL": 1210.0}}}}, {"energy_eV": 3000, "area_Å²": {"r²SCAN": 0.418, "LDA": 0.416, "PBE0": 0.417, "ωB97M-V": 0.418, "MP2": 0.418, "CCSD(T)": 0.418, "ZBL": 0.42, "Kr–C": 0.441, "Molière": 0.471}, "formulas'_errors_in_%_of_r²SCAN's_area": {"ZBL": 0.6, "Kr–C": 5.5, "Molière": 12.7}, "nuclear_stopping": {"P on Ni": {"energy_in_the_laboratory_eV": 4583, "eV_Å²": {"r²SCAN": 866.0, "ZBL": 871.0}}, "Ni on P": {"energy_in_the_laboratory_eV": 8685, "eV_Å²": {"r²SCAN": 1640.0, "ZBL": 1650.0}}}}]}, "electronic_states": {"about": "In r²SCAN. The screening is the energy as a share of the bare nuclei's repulsion. The spin is the excess of electrons with one spin over those with the other, or 2S. Where S² is well over S(S + 1), the determinant mixes several spin states, and its spin needn't be the true ground state's. Other methods' spins are given where their lowest configuration's differs. A dipole is positive if the second atom's end is. The next configuration's energy is over the lowest's, and is given only where one that was run lies within 1 eV. It has to differ in its numbers of σ, π, δ or φ electrons, or of doubly filled orbitals.", "values": [{"distance_Å": 0.2, "screening": 0.265, "electrons": "19 σ, 20 π, 4 δ", "spin": 1, "S²": 0.75, "highest_filled_level_eV": -3.99, "dipole_D": 0.63, "starts_tried": 7}, {"distance_Å": 0.25, "screening": 0.209, "electrons": "20 σ, 19 π, 4 δ", "spin": 1, "S²": 0.76, "highest_filled_level_eV": -3.67, "dipole_D": -4.96, "starts_tried": 11}, {"distance_Å": 0.3, "screening": 0.163, "electrons": "20 σ, 19 π, 4 δ", "spin": 1, "S²": 0.76, "highest_filled_level_eV": -3.39, "dipole_D": -4.74, "starts_tried": 15}, {"distance_Å": 0.35, "screening": 0.129, "electrons": "20 σ, 19 π, 4 δ", "spin": 1, "S²": 1.53, "highest_filled_level_eV": -2.51, "dipole_D": -1.6, "spin_in_other_methods": {"PBE0": 3, "Hartree–Fock": 3, "MP2": 3, "CCSD(T)": 3}, "starts_tried": 15}, {"distance_Å": 0.4, "screening": 0.102, "electrons": "20 σ, 19 π, 4 δ", "spin": 1, "S²": 0.75, "highest_filled_level_eV": -5.28, "dipole_D": -0.25, "next_configuration_eV": 0.93, "starts_tried": 6}, {"distance_Å": 0.45, "screening": 0.0822, "electrons": "19 σ, 20 π, 4 δ", "spin": 1, "S²": 0.75, "highest_filled_level_eV": -6.12, "dipole_D": 1.94, "starts_tried": 7}, {"distance_Å": 0.5, "screening": 0.0671, "electrons": "19 σ, 20 π, 4 δ", "spin": 1, "S²": 0.76, "highest_filled_level_eV": -6.15, "dipole_D": 2.0, "starts_tried": 7}, {"distance_Å": 0.6, "screening": 0.0465, "electrons": "19 σ, 20 π, 4 δ", "spin": 1, "S²": 0.76, "highest_filled_level_eV": -6.71, "dipole_D": 3.25, "starts_tried": 7}, {"distance_Å": 0.7, "screening": 0.0313, "electrons": "20 σ, 19 π, 4 δ", "spin": 1, "S²": 0.77, "highest_filled_level_eV": -5.24, "dipole_D": 5.54, "spin_in_other_methods": {"Hartree–Fock": 3}, "next_configuration_eV": 0.33, "starts_tried": 12}, {"distance_Å": 0.8, "screening": 0.0201, "electrons": "21 σ, 18 π, 4 δ", "spin": 3, "S²": 3.76, "highest_filled_level_eV": -4.98, "dipole_D": -0.2, "spin_in_other_methods": {"LDA": 1, "PBE0": 1, "ωB97M-V": 1, "MP2": 1, "CCSD(T)": 1}, "next_configuration_eV": 0.06, "starts_tried": 12}, {"distance_Å": 0.9, "screening": 0.013, "electrons": "21 σ, 18 π, 4 δ", "spin": 3, "S²": 3.76, "highest_filled_level_eV": -5.08, "dipole_D": -0.35, "next_configuration_eV": 0.46, "starts_tried": 11}, {"distance_Å": 1.0, "screening": 0.00853, "electrons": "21 σ, 18 π, 4 δ", "spin": 3, "S²": 3.76, "highest_filled_level_eV": -5.37, "dipole_D": -0.06, "next_configuration_eV": 0.99, "starts_tried": 11}, {"distance_Å": 1.1, "screening": 0.00563, "electrons": "21 σ, 18 π, 4 δ", "spin": 3, "S²": 3.76, "highest_filled_level_eV": -5.49, "dipole_D": 0.41, "starts_tried": 11}, {"distance_Å": 1.2, "screening": 0.00366, "electrons": "21 σ, 18 π, 4 δ", "spin": 3, "S²": 3.76, "highest_filled_level_eV": -5.19, "dipole_D": 0.87, "next_configuration_eV": 0.62, "starts_tried": 26}, {"distance_Å": 1.3, "screening": 0.00226, "electrons": "21 σ, 18 π, 4 δ", "spin": 3, "S²": 3.76, "highest_filled_level_eV": -5.04, "dipole_D": 1.22, "spin_in_other_methods": {"LDA": 1}, "next_configuration_eV": 0.23, "starts_tried": 30}, {"distance_Å": 1.4, "screening": 0.00123, "electrons": "22 σ, 17 π, 4 δ", "spin": 1, "S²": 0.76, "highest_filled_level_eV": -4.96, "dipole_D": 1.06, "spin_in_other_methods": {"PBE0": 3, "Hartree–Fock": 3}, "next_configuration_eV": 0.02, "starts_tried": 32}, {"distance_Å": 1.5, "screening": 0.000462, "electrons": "22 σ, 17 π, 4 δ", "spin": 1, "S²": 0.76, "highest_filled_level_eV": -4.92, "dipole_D": 1.36, "spin_in_other_methods": {"Hartree–Fock": 3, "MP2": 3}, "next_configuration_eV": 0.17, "starts_tried": 32}, {"distance_Å": 1.6, "screening": -7.66e-05, "electrons": "22 σ, 17 π, 4 δ", "spin": 1, "S²": 0.76, "highest_filled_level_eV": -4.92, "dipole_D": 1.62, "spin_in_other_methods": {"Hartree–Fock": 3}, "next_configuration_eV": 0.24, "starts_tried": 32}, {"distance_Å": 1.8, "screening": -0.000652, "electrons": "22 σ, 17 π, 4 δ", "spin": 1, "S²": 0.81, "highest_filled_level_eV": -4.99, "dipole_D": 2.06, "spin_in_other_methods": {"PBE0": 3, "ωB97M-V": 3, "Hartree–Fock": 3}, "next_configuration_eV": 0.16, "starts_tried": 35}]}, "convergence_with_the_basis": [{"distance_Å": 0.3, "r²SCAN_eV": {"double_zeta": 3335.2, "triple_zeta": 3294.7, "quadruple_zeta": 3292.0}, "triple_over_quadruple_in_%": 0.1}, {"distance_Å": 0.7, "r²SCAN_eV": {"double_zeta": 273.0, "triple_zeta": 270.2, "quadruple_zeta": 270.0}, "triple_over_quadruple_in_%": 0.1}, {"distance_Å": 1.1, "r²SCAN_eV": {"double_zeta": 31.65, "triple_zeta": 30.96, "quadruple_zeta": 30.9}, "triple_over_quadruple_in_%": 0.2}, {"distance_Å": 1.5, "r²SCAN_eV": {"double_zeta": 2.116, "triple_zeta": 1.862, "quadruple_zeta": 1.852}, "triple_over_quadruple_in_%": 0.6}], "against_VASP": {"about": "How close VASP's PAW files can come. These are other runs than those above: r²SCAN without spin and with Fermi smearing of 0.3 eV, for the pair and its atoms, so that both codes treat spin and occupations alike. The values are free energies. VASP had its PBE-made files, a cubic box of 11 Å and the stated cutoff. Its error is against PySCF with all electrons, and includes those of its frozen cores, its overlapping spheres, its cutoff and its box, and that of PySCF's basis. The box's reached 3.5% in tests with Cs, at 3 eV. VASP's error is given as a percentage only where the all-electron repulsion is over 3 eV. A null is a run that didn't converge or finish, as VASP's may not where its spheres overlap far.", "values": [{"distance_Å": 0.8, "all_electrons_eV": 150.2, "VASP_eV": {"P and Ni at 400 eV": 78.24, "P and Ni_pv at 400 eV": 87.09, "P_h and Ni_sv_GW at 900 eV": 83.68}, "error_in_%": {"P and Ni at 400 eV": -47.9, "P and Ni_pv at 400 eV": -42.0, "P_h and Ni_sv_GW at 900 eV": -44.3}}, {"distance_Å": 0.9, "all_electrons_eV": 85.89, "VASP_eV": {"P and Ni at 400 eV": 51.34, "P and Ni_pv at 400 eV": 53.3, "P_h and Ni_sv_GW at 900 eV": 56.91}, "error_in_%": {"P and Ni at 400 eV": -40.2, "P and Ni_pv at 400 eV": -37.9, "P_h and Ni_sv_GW at 900 eV": -33.7}}, {"distance_Å": 1.0, "all_electrons_eV": 50.45, "VASP_eV": {"P and Ni at 400 eV": 35.24, "P and Ni_pv at 400 eV": 35.05, "P_h and Ni_sv_GW at 900 eV": 39.63}, "error_in_%": {"P and Ni at 400 eV": -30.1, "P and Ni_pv at 400 eV": -30.5, "P_h and Ni_sv_GW at 900 eV": -21.4}}, {"distance_Å": 1.1, "all_electrons_eV": 29.87, "VASP_eV": {"P and Ni at 400 eV": 24.41, "P and Ni_pv at 400 eV": 23.76, "P_h and Ni_sv_GW at 900 eV": 26.58}, "error_in_%": {"P and Ni at 400 eV": -18.3, "P and Ni_pv at 400 eV": -20.4, "P_h and Ni_sv_GW at 900 eV": -11.0}}, {"distance_Å": 1.2, "all_electrons_eV": 17.08, "VASP_eV": {"P and Ni at 400 eV": 15.99, "P and Ni_pv at 400 eV": 15.38, "P_h and Ni_sv_GW at 900 eV": 16.37}, "error_in_%": {"P and Ni at 400 eV": -6.4, "P and Ni_pv at 400 eV": -10.0, "P_h and Ni_sv_GW at 900 eV": -4.1}}, {"distance_Å": 1.3, "all_electrons_eV": 8.831, "VASP_eV": {"P and Ni at 400 eV": 9.13, "P and Ni_pv at 400 eV": 8.719, "P_h and Ni_sv_GW at 900 eV": 8.759}, "error_in_%": {"P and Ni at 400 eV": 3.4, "P and Ni_pv at 400 eV": -1.3, "P_h and Ni_sv_GW at 900 eV": -0.8}}, {"distance_Å": 1.4, "all_electrons_eV": 3.46, "VASP_eV": {"P and Ni at 400 eV": 3.945, "P and Ni_pv at 400 eV": 3.674, "P_h and Ni_sv_GW at 900 eV": 3.475}, "error_in_%": {"P and Ni at 400 eV": 14.0, "P and Ni_pv at 400 eV": 6.2, "P_h and Ni_sv_GW at 900 eV": 0.4}}, {"distance_Å": 1.5, "all_electrons_eV": 0.001, "VASP_eV": {"P and Ni at 400 eV": 0.349, "P and Ni_pv at 400 eV": 0.155, "P_h and Ni_sv_GW at 900 eV": 0.02}}, {"distance_Å": 1.6, "all_electrons_eV": -2.157, "VASP_eV": {"P and Ni at 400 eV": -1.955, "P and Ni_pv at 400 eV": -2.086, "P_h and Ni_sv_GW at 900 eV": -2.136}}, {"distance_Å": 1.8, "all_electrons_eV": -4.086, "VASP_eV": {"P and Ni at 400 eV": -4.021, "P and Ni_pv at 400 eV": -4.072, "P_h and Ni_sv_GW at 900 eV": -4.068}}, {"distance_Å": 2.0, "all_electrons_eV": -4.358, "VASP_eV": {"P and Ni at 400 eV": -4.322, "P and Ni_pv at 400 eV": -4.35, "P_h and Ni_sv_GW at 900 eV": -4.343}}]}, "notes_on_the_results": {"doubts": ["The free Ni atom was run several times, for different pairs, and ended in determinants within 0.001 eV of each other, which differ in how its open shell is filled. Their highest filled levels run from -5.02 to -4.99 eV, so that level is unsure by 0.6%.", "At 1.5 Å a coupled-cluster amplitude is over 0.25, so one determinant describes the pair poorly, and MP2 and CCSD(T) are less sure there.", "At 1.3, 1.4, 1.6, 1.8 Å MP2 is over 1.5 eV and over 10% from CCSD(T), so its second order isn't enough there."]}, "run_times": ["a free atom's levels in PySCF, in r²SCAN and then Hartree–Fock, to choose its frozen core, 2 runs (1 atoms): 3 to 14 s each on 16 vCPUs (AMD EPYC).", "all-electron runs of a free atom in PySCF: a search of its configurations in r²SCAN, and then LDA, PBE0, ωB97M-V, Hartree–Fock, MP2 and CCSD(T), 2 runs (1 atoms): 10 to 123 s each on 16 vCPUs (AMD EPYC).", "all-electron runs of the pair at each distance in PySCF: a search of its configurations in r²SCAN, and then LDA, PBE0, ωB97M-V, Hartree–Fock, MP2 and CCSD(T) (2 atoms): 4,349 s on 16 vCPUs (Intel Xeon).", "a search of the pair's configurations, in all-electron Hartree–Fock in PySCF (2 atoms): 794 s on 16 vCPUs (Intel Xeon).", "all-electron runs of a free atom in PySCF, from each high-spin filling of its s and d orbitals: r²SCAN, LDA, PBE0, ωB97M-V, Hartree–Fock, MP2 and CCSD(T) (1 atoms): 142 s on 16 vCPUs (AMD EPYC).", "all-electron r²SCAN single points without spin in PySCF, of the pair and its atoms (2 atoms): 75 s on 16 vCPUs (AMD EPYC)."]}